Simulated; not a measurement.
{"formula": "BaMnTcO6", "space_group": "P312", "property": "relaxed structure and formation energy", "method": {"name": "r²SCAN+U (U = 1.7 eV on Mn)", "program": "dft", "known_error": "On oxides and halides with a U in our tests, it missed measured formation enthalpies by 0.03 eV per atom and volumes by 1% on average. Its competing phases and elements may have used any of our builds. Put on one zero, their energies agreed within 0.13 meV per atom in nine of ten, but about one magnetic run in fifty ended in another state."}, "notes": ["A learned potential took the relaxation's first steps, and DFT finished it. No distortion of lower symmetry was looked for, except any that an order of spins or orbitals brings, so the crystal may be unstable against one.", "The hull is built from a list of measured and predicted phases of these elements, in the same method. Most of those were relaxed by a learned potential and then loosely by DFT, which in a few left the potential's cell as it was.", "The energies of the metals with a U, and of O₂, F₂ and Cl₂, each have a shift that is fitted to measured formation enthalpies.", "The density takes Tc's mass number as 98.", "The formation energy is relative to bcc Ba, Mn's fitted energy, hcp Tc and O₂'s fitted energy.", "Our list of phases has no other structure of this formula, so none was compared.", "Technetium has no stable isotope, so this crystal is radioactive.", "Its gap is called direct or indirect in the zone of the magnetic cell, which is twice as large as the crystal's primitive cell and folds its bands.", "r²SCAN+U can choose the wrong magnetic order, or give one to a crystal that really has none."], "caution": "Some of these results are doubtful; see the notes after them.", "structure": {"cell": {"a": 5.116, "c": 5.662}, "sites": [["Ba", "1a", 0, 0, 0], ["Mn", "1d", "1/3", "2/3", 0.5], ["Tc", "1f", "2/3", "1/3", 0.5], ["O", "6l", 0.4003, -0.0016, 0.6914]], "relaxed_in": "r²SCAN+U (U = 1.7 eV on Mn)", "before_relaxation": {"source": "a calculated one from the Alexandria database", "space_group": "P312", "cell": {"a": 5.212, "c": 5.717}, "sites": [["Ba", "1a", 0, 0, 0], ["Mn", "1d", "1/3", "2/3", 0.5], ["Tc", "1f", "2/3", "1/3", 0.5], ["O", "6l", 0.4014, 0.0015, 0.6927]]}}, "values": {"formation_energy_eV_per_atom": -2.148, "energy_above_hull_meV_per_atom": 68, "band_gap_eV": 0.83, "gap_is_direct": true, "least_direct_gap_eV": 0.83, "density_g_per_cm3": 5.0, "volume_Å3_per_atom": 14.26, "magnetic_order": "antiferromagnetic", "kind_of_order_is_decided_in_this_method": false, "net_moment_μB_per_formula_unit": 0.0, "dimensions_of_bonding": 3, "is_polar": false, "nearest_neighbours_Å": {"Mn–O": 1.9, "Tc–O": 1.91, "Ba–O": 2.7}, "neighbours": {"Ba": "6 O at 2.70 Å [BaO₆ octahedron, angles 82 to 98°; 6 more O at 3.53 Å]", "Mn": "6 O at 1.90 Å [MnO₆ octahedron, angles 78 to 103°]", "Tc": "6 O at 1.91 Å [TcO₆ octahedron, angles 78 to 103°]", "O": "1 Mn at 1.90 Å, 1 Tc at 1.91 Å (Mn–O–Tc 102°) and 1 Ba at 2.70 Å"}, "shortest_distances_of_other_pairs_Å": {"Mn–Tc": 2.95}, "lowest_mixture_of_other_formulas": [{"formula": "BaTc2O8", "space_group": "C2/m", "share_of_atoms": 0.489, "formation_energy_eV_per_atom": -2.083, "structure_is_from": "Alexandria"}, {"formula": "BaMnO3", "space_group": "P6_3mc", "share_of_atoms": 0.222, "formation_energy_eV_per_atom": -2.539, "structure_is_from": "the Materials Project"}, {"formula": "Mn3O4", "space_group": "I4_1/amd", "share_of_atoms": 0.156, "formation_energy_eV_per_atom": -2.061}, {"formula": "BaTcO4", "space_group": "I4_1/a", "share_of_atoms": 0.133, "formation_energy_eV_per_atom": -2.353, "structure_is_from": "OQMD"}], "energy_above_that_mixture_meV_per_atom": 68}, "notes_on_the_results": {"notes": ["Through its 6 O, Ba shares corners with 6 Mn and 6 Tc. Through its 6 O, Mn shares edges with 3 Tc, and corners with 6 Ba. Through its 6 O, Tc shares edges with 3 Mn, and corners with 6 Ba.", "The magnetic order is undecided, since the lowest states are too close to rank with confidence.", "The gap depends on the order: in r²SCAN+U and on the same k-points, another state, with a net moment of 4.0 μB per formula unit, has a gap that is 0.14 eV narrower.", "Occupations of the d shells' natural orbitals, out of 1 for each spin, with U = 1.7 eV on Mn: Mn, majority 0.99, 0.98 × 2, 0.50 × 2 and minority 0.32 × 2, 0.13 × 2, 0.11.", "The crystal has moments on Tc, which has no U, and in our tests on such compounds the gap in r²SCAN+U was typically a third of HSE06's."]}, "run_times": {"relaxation_and_ground_state": ["The learned potential PET-OMat, first guess at the structure, which DFT may not use (9 atoms): 7 s on 4 vCPUs (AMD EPYC).", "r²SCAN+U single point, 9 runs (spin-polarised): from 6 s (9 atoms, 180 k-points, light settings) to 40 s (9 atoms, 448 k-points) on 4 vCPUs, summing to 3.5 min.", "r²SCAN+U single point, 10 runs (spin-polarised): from 10 s (18 atoms, 96 k-points, light settings) to 57 s (36 atoms, 48 k-points, light settings) on 16 vCPUs, summing to 4.4 min.", "r²SCAN+U relaxation, 2 runs (spin-polarised): 14 s (9 atoms, 150 k-points, 6 steps) and 26 s (18 atoms, 80 k-points, 5 steps) on 16 vCPUs (Intel Xeon).", "r²SCAN+U single point (9 atoms, 180 k-points, light settings): 5 s on 4 vCPUs (AMD EPYC).", "r²SCAN+U single point with band energies, 3 runs (18 atoms, 256 k-points, spin-polarised): from 27 s (bands at 42 k-points) to 42 s (bands at 87 k-points) on 16 vCPUs (Intel Xeon), summing to 1.8 min.", "Together these used 2.1 vCPU-hours."]}}